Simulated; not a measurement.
{"formula": "Ca2CuO3", "space_group": "Immm", "property": "the thermal expansion, the Grüneisen parameter, and the volume and bulk modulus when warm", "method": {"name": "quasi-harmonic phonons, starting from the crystal as relaxed in r²SCAN", "program": "The DFT code; the learned potential PET-OMat", "settings": {"functional": "r2SCAN", "axes": false}, "run_in": "r²SCAN", "by_quantity": ["bulk modulus: r²SCAN, Reuss's bound at 300 K", "Grüneisen parameter: r²SCAN, quasi-harmonic to first order, at 300 K", "heat capacity: r²SCAN, quasi-harmonic to first order, at constant pressure, with the electrons' part, if any, at 300 K", "linear thermal expansion: r²SCAN, quasi-harmonic to first order, at 300 K; a mean over directions", "mean linear thermal expansion: r²SCAN, quasi-harmonic to first order; a mean over directions"], "in_general": "Phonons at a few wavevectors are calculated with the crystal pulled and pushed, after relaxing it in the chosen functional. Grüneisen's relation gives the expansion, at the volume of 0 K. Further anharmonicity and magnetic disorder are left out. For 50 simple crystals at 300 K, PBEsol and r²SCAN were typically 5–10% off measurement, and one time in ten a quarter off (Adachi, 2009; Corruccini and Gniewek, 1961; others). The DFT code gives the forces and stresses. Our own scripts take the compliance and the phonons by finite differences, and sum over the modes. Learned potentials, on structures that they relaxed, usually guide the choice of wavevectors and swelling.", "caveats": ["Learned potentials only chose its wavevectors and screened its stability.", "Here the full approximation takes each frequency as a straight line in the strain. In our test on seven cubic crystals, a fifth to a third of its rise over the first-order value came from that simplification.", "This first-order formula was chosen here over the full quasi-harmonic one because it matched measured expansions better, and this crystal may have been among those compared."]}, "notes": ["Thermal expansion, quasi-harmonic to first order, in the DFT code with r²SCAN. The phonons are frozen waves at 3 special wavevectors, in supercells of up to 24 atoms, with the crystal pulled and pushed by up to 0.8%. The wavevectors were chosen by the learned potential PET-OMat, which gives 15.2 × 10⁻⁶/K for the mean coefficient, on a structure that the potential relaxed and DFT didn't. In our tests such a set typically missed a denser one's mean coefficient by 1%, and one time in ten by 4%."], "values": {"mean_linear_thermal_expansion_at_300_K_by_r²SCAN_in_10⁻⁶/K": 12.5, "mean_linear_thermal_expansion_from_300_to_1000_K_by_r²SCAN_in_10⁻⁶/K": 14.0, "mean_Grüneisen_parameter_at_300_K_by_r²SCAN": 1.59, "thermal_pressure_coefficient_at_300_K_by_r²SCAN_in_MPa/K": 4.37, "Reuss_bulk_modulus_at_300_K_by_r²SCAN_in_GPa": "113.7 (and 120.2 at 0 K without vibrations)", "heat_capacity_at_constant_pressure_at_300_K_by_r²SCAN_in_J/(K·mol_of_atoms)": 21.1, "volume_at_300_K_with_vibrations_by_r²SCAN_in_Å³_per_atom": "12.6 (and 12.40 without them)", "mean_linear_thermal_expansion_at_300_K_in_the_full_quasi-harmonic_approximation_by_r²SCAN_in_10⁻⁶/K": 13.2, "share_of_the_positive_part_of_the_expansion_at_300_K_that_modes_with_a_negative_Grüneisen_parameter_cancel_by_r²SCAN_in_%": 0}, "structure": {"cell": {"a": 3.248, "b": 3.774, "c": 12.142}, "sites": [["Ca", "4i", 0, 0, 0.3504], ["Cu", "2a", 0, 0, 0], ["O", "2d", 0.5, 0, 0.5], ["O", "4i", 0, 0, 0.1604]], "relaxed_in": "r²SCAN", "starting_structure": "a measured one from the Crystallography Open Database"}, "notes_on_the_results": {"notes": ["At 300 K the mean linear coefficient is 12.5 × 10⁻⁶/K. The mean coefficient is 5.4 at 100 K, 10.5 at 200 K, 13.4 at 400 K, 13.9 at 500 K, 14.3 at 700 K, 14.5 at 1000 K and 14.6 at 1300 K, and averages 14.0 from 300 to 1000 K. The modes and the stiffness are kept as at 0 K, so a real crystal's coefficient usually rises further when hot.", "At 300 K the coefficient is the mean Grüneisen parameter, 1.59, times the heat capacity, 2.75 J/(K cm³), over three times the bulk modulus, 116.4 GPa by Reuss's bound, all at the volume that zero-point motion gives at 0 K. The first two multiply to the thermal pressure coefficient, by which the pressure rises at fixed volume: 4.37 MPa/K. The full quasi-harmonic approximation, which lets the crystal soften as it swells, gives 13.2 × 10⁻⁶/K, and in insulators tends to overshoot. Here the full approximation takes each frequency as a straight line in the strain. In our test on seven cubic crystals, a fifth to a third of its rise over the first-order value came from that simplification.", "The lowest third of the modes, at 174 cm⁻¹ on average and with 59% of their kinetic energy on Ca, have a Grüneisen parameter of 1.70, and add 5.1 × 10⁻⁶/K to the mean coefficient. For the middle third (266 cm⁻¹, 51% on O) those are 1.76 and 4.9, and for the highest (459 cm⁻¹, 85% on O) 1.21 and 2.6. In our test, a finer set of wavevectors typically moved such a parameter by under 0.1, but by up to 0.4, and a frequency by up to 6%. No mode at these wavevectors has a negative Grüneisen parameter.", "Zero-point motion changes the static crystal's volume by +0.90%, and warming to 300 K by a further +0.65%, which makes 12.60 Å³ per atom. That takes the bulk modulus from the static crystal's 120.2 GPa to 113.7. The heat capacity at 300 K is 20.7 J/(K·mol of atoms) at constant volume, and 21.1 at constant pressure.", "The calculated modes' frequencies follow, in cm⁻¹ at the volume of 0 K, with each one's Grüneisen parameter under an even pressure in brackets. At q = (1/4, 1/4, 0), which stands for 25.0% of the zone: 120 (0.15), 128 (0.84), 169 (2.07), 177 (2.34), 209 (1.69), 222 (2.78), 226 (2.36), 257 (2.18), 264 (1.41), 273 (2.22), 290 (0.96), 300 (1.13), 329 (1.33), 384 (1.26), 413 (1.15), 489 (1.10), 494 (1.23), 642 (1.35). At q = (1/4, 1/4, 1), which stands for 25.0% of the zone: 138 (0.18), 140 (2.70), 168 (1.83), 189 (2.08), 214 (2.16), 215 (1.64), 226 (2.17), 235 (1.44), 263 (1.82), 274 (1.91), 278 (1.76), 303 (1.70), 325 (1.20), 376 (1.10), 433 (1.14), 447 (1.34), 534 (1.02), 644 (1.34). At q = (1/4, 1/4, 1/2), which stands for 50.0% of the zone: 128 (1.08), 131 (0.98), 174 (2.32), 183 (1.80), 207 (1.76), 219 (2.38), 233 (2.05), 246 (2.41), 255 (1.32), 276 (1.56), 280 (1.87), 306 (1.36), 328 (1.27), 385 (1.08), 414 (1.33), 463 (1.18), 524 (1.07), 643 (1.34). Here q is in the reciprocal axes of the conventional cell.", "In DFT the crystal is stable at the wavevectors that were calculated, near the volume that zero-point motion gives it, and hasn't been tested elsewhere. It is stable throughout the zone in the learned potential PET-OMat, on a structure that the potential relaxed and DFT didn't. Left out are defects, melting and other changes of phase, and any anharmonicity beyond the modes' shift with strain. The spins keep their order at 0 K, so what its loss does to the volume, which makes Invar and other magnets shrink, is left out too."], "on_the_method": {"caveats": ["The wavevectors were chosen by the learned potential PET-OMat, which gives 15.2 × 10⁻⁶/K for the mean coefficient, on a structure that the potential relaxed and DFT didn't. In our tests such a set typically missed a denser one's mean coefficient by 1%, and one time in ten by 4%.", "For the middle third (266 cm⁻¹, 51% on O) those are 1.76 and 4.9, and for the highest (459 cm⁻¹, 85% on O) 1.21 and 2.6. In our test, a finer set of wavevectors typically moved such a parameter by under 0.1, but by up to 0.4, and a frequency by up to 6%."]}}, "run_times": {"this_calculation": ["The learned potential PET-OMat, relaxation, and quasi-harmonic phonons in supercells (6-atom unit cell): 26 s on 4 vCPUs (AMD EPYC).", "r²SCAN single point, 6 runs (12 atoms, 160 k-points, spin-polarised): 9 to 14 s each on 4 vCPUs (AMD EPYC), summing to 59 s.", "r²SCAN single point, 48 runs (spin-polarised): from 4 s (12 atoms, 160 k-points) to 77 s (24 atoms, 100 k-points) on 16 vCPUs, summing to 20 min.", "Together these used 5.4 vCPU-hours."]}}